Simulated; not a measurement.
{"formula": "Rb3TlBe2F8", "space_group": "P-3m1", "property": "relaxed structure and formation energy", "method": {"name": "r²SCAN", "program": "our DFT code", "known_error": "On oxides and halides in our tests, it missed measured formation enthalpies by 0.07 eV per atom and volumes by 1% on average. Its competing phases and elements may have used any of our builds. Put on one zero, their energies agreed within 0.13 meV per atom in nine of ten, but about one magnetic run in fifty ended in another state."}, "notes": ["The values with spin–orbit coupling rest on a further run, with no atom moved. All the others leave it out. In our tests on six compounds, our DFT code and VASP differed by 0.01 eV per atom on average in the coupling's effect on the formation energy.", "The hull is built from a list of measured and predicted phases of these elements, in the same method. Most of those were relaxed by a learned potential and then loosely by DFT, which in a few left the potential's cell as it was.", "Without spin–orbit coupling, which lowers free atoms of Tl, Pb, Bi and Po, the cohesive energy is too high.", "A label such as Rb1 counts that element's sites, in the structure's order.", "The formation energy is relative to bcc Rb, hcp Tl, hcp Be and F₂ molecules.", "Our list of phases has no other structure of this formula, so none was compared.", "Without spin–orbit coupling, the gap in r²SCAN of a halide of Tl or Pb is typically about 10% too narrow.", "With spin–orbit coupling a gap in r²SCAN is usually too narrow, so it needn't be nearer the real one than the gap without."], "structure": {"cell": {"a": 5.843, "c": 8.386}, "sites": [["Rb", "1a", 0, 0, 0], ["Rb", "2d", "1/3", "2/3", 0.2845], ["Tl", "1b", 0, 0, 0.5], ["Be", "2d", "1/3", "2/3", 0.7911], ["F", "2d", "1/3", "2/3", 0.9725], ["F", "6i", 0.1887, 0.8113, 0.7254]], "relaxed_in": "r²SCAN", "before_relaxation": {"source": "a calculated one, made by putting other elements into a structure from the Materials Project or the Crystallography Open Database and relaxing it with the learned potential PET-OMat", "space_group": "P-3m1", "cell": {"a": 6.135, "c": 8.035}, "sites": [["Rb", "1a", 0, 0, 0], ["Rb", "2d", "1/3", "2/3", 0.3071], ["Tl", "1b", 0, 0, 0.5], ["Be", "2d", "1/3", "2/3", 0.7888], ["F", "2d", "1/3", "2/3", 0.9798], ["F", "6i", 0.1937, 0.8063, 0.7177]]}}, "values": {"formation_energy_eV_per_atom": -3.098, "energy_above_hull_meV_per_atom": 45, "cohesive_energy_eV_per_atom": 4.45, "band_gap_eV": 5.49, "gap_is_direct": false, "least_direct_gap_eV": 5.52, "density_g_per_cm3": 4.22, "volume_Å3_per_atom": 17.71, "magnetic_order": "none", "formation_energy_with_spin_orbit_eV_per_atom": -3.084, "band_gap_with_spin_orbit_eV": 5.19, "least_direct_gap_with_spin_orbit_eV": 5.23, "dimensions_of_bonding": 3, "is_polar": false, "nearest_neighbours_Å": {"Be–F": 1.52, "Rb–F": 2.62, "Tl–F": 2.69}, "neighbours": {"Rb1": "12 F (6 at 2.99 and 6 at 3.38 Å)", "Rb2": "7 F (1 at 2.62 and 6 at 2.93 Å)", "Tl": "6 F at 2.69 Å [TlF₆ octahedron, angles 76 to 104°]", "Be": "4 F (1 at 1.52 and 3 at 1.56 Å) [BeF₄ tetrahedron]", "F1": "1 Be at 1.52 Å and 4 Rb (1 at 2.62 and 3 at 3.38 Å)", "F2": "1 Be at 1.56 Å, 1 Tl at 2.69 Å and 3 Rb (2 at 2.93 and 1 at 2.99 Å)"}, "shortest_distances_of_other_pairs_Å": {"Rb–Be": 3.43, "Rb–Tl": 3.83}, "lowest_mixture_of_other_formulas": [{"formula": "Rb2BeF4", "space_group": "Pnma", "share_of_atoms": 0.75, "formation_energy_eV_per_atom": -3.31, "structure_is_from": "the Materials Project"}, {"formula": "Tl2BeF4", "space_group": "Pnma", "share_of_atoms": 0.25, "formation_energy_eV_per_atom": -2.64, "structure_is_from": "the Materials Project"}], "energy_above_that_mixture_meV_per_atom": 45}, "notes_on_the_results": {"notes": ["DFT reaches this structure both by itself and after a learned potential has taken the relaxation's first steps. No distortion of lower symmetry was looked for, except any that an order of spins or orbitals brings, so the crystal may be unstable against one.", "Through its 6 F, Tl shares corners with 6 Be. Through its 4 F, Be shares corners with 3 Tl. That count leaves out Rb.", "No moments survive from a start with parallel spins.", "The band gap is indirect, from H to M. The least direct gap lies at M."]}, "run_times": {"relaxation_and_ground_state": ["The learned potential PET-MAD, first guess at the structure, which DFT may not use (14 atoms): 10 s on 4 vCPUs (Intel Xeon).", "Our DFT code, r²SCAN single point, 3 runs (14 atoms): from 7 s (36 k-points, spin-polarised) to 42 s (48 k-points, spin-polarised) on 4 vCPUs, summing to 70 s.", "Our DFT code, r²SCAN relaxation, 3 runs (14 atoms): from 6 s (36 k-points, 5 steps) to 18 s (36 k-points, 7 steps) on 4 vCPUs (Intel Xeon), summing to 36 s.", "Our DFT code, r²SCAN single point with band energies, 2 runs (14 atoms, 48 k-points): 10 s (bands at 20 k-points) and 12 s (bands at 47 k-points) on 4 vCPUs (Intel Xeon).", "Our DFT code, r²SCAN single point (14 atoms, 36 k-points): 6 s on 4 vCPUs (Intel Xeon).", "Our DFT code, r²SCAN+SOC single point with band energies, 2 runs (14 atoms, 36 k-points): 11 s (bands at 10 k-points) and 13 s (with a search for the band edges over many further k-points) on 16 vCPUs (Intel Xeon).", "Together these used 16 vCPU-minutes."]}}